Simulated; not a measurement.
{"formula": "Ag4SiO4", "space_group": "P4_2/n", "property": "Seebeck coefficient against doping and temperature", "of": {"carriers": "holes"}, "method": {"name": "Boltzmann equation at a constant relaxation time, on HSE06's bands with spin–orbit coupling, as our own script fitted them to its levels and r²SCAN's", "program": "The DFT code and BoltzTraP2 26.3.1", "known_error": "In our tests on 16 doped crystals with gaps under 1 eV in r²SCAN, it missed 66 measured coefficients by 20 μV/K in the median, and nine in ten by under 70."}, "notes": ["BoltzTraP2 interpolated the bands from 77 k-points that symmetry leaves distinct, and misses further points near the edges by about 1 meV.", "Each mass is that of one parabolic band with as many holes and the same conductivity or Seebeck coefficient.", "The values without an axis are for grains of all orientations side by side.", "While one sign of carrier conducts, the coefficient depends on how the relaxation time changes with energy, and not on its length. The second set of values has scattering in proportion to the density of states, which in doped crystals missed measurements by more, nearly always falling short, and sometimes had the wrong sign.", "The highest power factor is sought among the dopings of 10¹⁷ to 10²¹ per cm³ that give the coefficient the carriers' own sign, and leave the Fermi level within 0.5 eV of the gap.", "Doping only moves the Fermi level in the static crystal's bands, which is crude at 10²¹ per cm³. Phonon drag and polarons are left out, and whether the crystal can be so doped or so heated isn't calculated.", "The remaining notes are on the crystal's structure and ground state.", "r²SCAN puts Cu's and Ag's filled d levels too high, so such a compound's gap is typically 0.8 to 1.5 eV too narrow, and can close."], "caution": "Some of these results are doubtful; see the notes after them.", "structure": {"origin_choice": 2, "cell": {"a": 7.415, "c": 4.758}, "sites": [["Ag", "8g", 0.0733, 0.6389, 0.208], ["Si", "2a", 0.25, 0.25, 0.25], ["O", "8g", 0.0794, 0.1871, 0.0549]], "relaxed_in": "r²SCAN", "starting_structure": "a measured one from the Crystallography Open Database"}, "values": {"net_doping_per_cm3": [1e+18, 1e+19, 1e+20, 1e+21], "seebeck_coefficient_microvolt_per_K": {"300 K": [577, 380, 191, 59], "600 K": [668, 470, 275, 107], "900 K": [720, 522, 326, 142]}, "seebeck_coefficient_with_scattering_by_density_of_states_microvolt_per_K": {"300 K": [526, 330, 145, 23], "600 K": [610, 412, 218, 50], "900 K": [660, 462, 265, 81]}, "seebeck_coefficient_by_axis_microvolt_per_K": {"a": {"300 K": [577, 380, 191, 60], "600 K": [670, 472, 277, 109], "900 K": [723, 525, 328, 145]}, "c": {"300 K": [578, 380, 190, 54], "600 K": [664, 466, 271, 99], "900 K": [713, 515, 318, 133]}}, "conductivity_over_relaxation_time_1e18_per_ohm_m_s": {"300 K": [0.022, 0.22, 2.2, 18], "600 K": [0.02, 0.2, 1.9, 16], "900 K": [0.016, 0.16, 1.6, 13]}, "conductivity_over_relaxation_time_by_axis_1e18_per_ohm_m_s": {"a": {"300 K": [0.025, 0.25, 2.4, 21], "600 K": [0.022, 0.22, 2.2, 18], "900 K": [0.018, 0.18, 1.8, 15]}, "c": {"300 K": [0.017, 0.17, 1.7, 14], "600 K": [0.015, 0.15, 1.5, 12], "900 K": [0.012, 0.12, 1.2, 9.5]}}, "undoped_seebeck_coefficient_microvolt_per_K": {"900 K": -355}, "undoped_seebeck_coefficient_with_scattering_by_density_of_states_microvolt_per_K": {"900 K": -870}, "undoped_seebeck_coefficient_by_axis_microvolt_per_K": {"a": {"900 K": -345}, "c": {"900 K": -385}}, "undoped_conductivity_over_relaxation_time_1e18_per_ohm_m_s": {"900 K": 7.1e-05}, "undoped_conductivity_over_relaxation_time_by_axis_1e18_per_ohm_m_s": {"a": {"900 K": 7.9e-05}, "c": {"900 K": 5.4e-05}}, "undoped_carriers_of_each_sign_per_cm3": {"900 K": 1400000000000000.0}, "fermi_level_below_the_valence_band_top_eV": {"300 K": [-0.11, -0.05, 0.02, 0.17], "600 K": [-0.28, -0.16, -0.03, 0.15], "900 K": [-0.47, -0.29, -0.11, 0.11]}, "conductivity_mass_in_electron_masses": {"300 K": [1.3, 1.3, 1.3, 1.5], "600 K": [1.4, 1.4, 1.5, 1.7], "900 K": [1.7, 1.7, 1.8, 2.1]}, "seebeck_mass_in_electron_masses": {"300 K": [1.9, 1.9, 1.9, 2.0], "600 K": [1.9, 1.9, 1.9, 1.9], "900 K": [1.9, 1.9, 1.9, 1.9]}, "highest_power_factor_over_relaxation_time_1e10_W_per_m_K2_s": {"300 K": 8.5, "600 K": 21, "900 K": 28}, "doping_at_that_power_factor_per_cm3": {"300 K": 2e+20, "600 K": 5e+20, "900 K": 7e+20}, "seebeck_coefficient_at_that_power_factor_microvolt_per_K": {"300 K": 136, "600 K": 154, "900 K": 174}, "gap_of_these_bands_eV": 1.84}, "ground_state": {"method": "r²SCAN", "program": "dft", "energy_above_hull_meV_per_atom": 0, "magnetic_order": "none"}, "notes_on_the_results": {"notes": ["The bands are r²SCAN's, corrected by a fit to HSE06's own levels at 37 k-points. Near the edges the fit misses a point that is left out of it by about 1 meV, on average.", "The bands have a gap of 1.84 eV, against a gap of 0.97 eV in r²SCAN with spin–orbit coupling.", "Within 0.3 eV of their top, the valence bands have maxima at Z (one valley, shared by 2 bands). Valleys with a barrier of under 15 meV between them count as one.", "The undoped values hang on the gap, and the coefficient above all on the assumption that electrons and holes have the same relaxation time. At 900 K they hold only for a perfect crystal, since a real one's defects can outnumber so few carriers. At 900 K the coefficient can be tens of μV/K off, since the sums count no state over 18 kT from the Fermi level. At 300 and 600 K the gap is too wide for the sums to give them."]}, "run_times": {"this_property": ["r²SCAN+SOC single point with band energies, 5 runs (18 atoms, 72 k-points): from 14 s (bands at 3 k-points) to 38 s (bands at 42 k-points) on 16 vCPUs (AMD EPYC), summing to 2.0 min.", "Gaussian-process model of a hybrid's correction to the bands, 3 runs: 1 s each on 4 vCPUs (AMD EPYC), summing to 3 s.", "HSE06+SOC single point with band energies, 4 runs (18 atoms, 16 k-points, light settings): from 55 s to 75 s (both of those: bands at 6 k-points) on 32 vCPUs (AMD EPYC), summing to 4.6 min.", "BoltzTraP2, band interpolation and Boltzmann transport (18 atoms, 8 bands, 77 irreducible k-points): 4 s on 4 vCPUs (AMD EPYC).", "BoltzTraP2, band interpolation and search for valleys (18 atoms, 8 bands, 77 irreducible k-points): 2 s on 4 vCPUs (AMD EPYC).", "Together these used 3.0 vCPU-hours."]}}